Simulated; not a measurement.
{"formula": "YZrZn17", "space_group": "R3m", "property": "plasma frequency and Fermi velocity", "method": {"name": "r²SCAN", "program": "The DFT code and BoltzTraP2 26.3.1", "known_error": "In our tests on 28 metals, its plasma frequencies missed the measured ones by 13% in the median and were mostly too high, most of all in the magnets Fe and FeSn, at 1.7 and 2.6 times the measured."}, "notes": ["BoltzTraP2 interpolated the bands from 1794 irreducible k-points. The sums over the Fermi surface are at 300 K, without spin–orbit coupling. The plasma frequency is Drude's, unscreened. All electrons are taken to have one mean free path λ, which isn't calculated. Correlations that make electrons heavier are left out."], "structure": {"cell": {"a": 8.778, "c": 12.856}, "sites": [["Y", "3a", 0, 0, -0.0005], ["Zr", "3a", 0, 0, 0.3318], ["Zn", "3a", 0, 0, 0.5608], ["Zn", "3a", 0, 0, 0.7608], ["Zn", "9b", 0.1652, 0.8348, 0.1489], ["Zn", "9b", 0.169, 0.831, 0.4986], ["Zn", "9b", 0.1753, 0.8247, 0.8451], ["Zn", "18c", 0.0358, 0.367, 0.331]], "relaxed_in": "r²SCAN", "starting_structure": "a calculated one from the Alexandria database"}, "values": {"plasma_frequency_eV": 3.94, "rms_fermi_velocity_1e5_m_per_s": 6.86, "resistivity_times_mean_free_path_1e-16_ohm_m2": 22.7, "lowest_plasma_frequency_eV": 3.87, "highest_plasma_frequency_eV": 4.07, "resistivity_times_mean_free_path_along_best_axis_1e-16_ohm_m2": 22.4, "resistivity_times_mean_free_path_along_worst_axis_1e-16_ohm_m2": 22.9}, "ground_state": {"method": "r²SCAN", "program": "dft", "energy_above_hull_meV_per_atom": 3, "magnetic_order": "none"}, "notes_on_the_results": {"notes": ["The plasma frequency is 3.87 eV in the ab plane and 4.07 along c, with a root mean square of 3.94. On their own k-mesh, these sums have 0.19 states per eV and atom at the Fermi level.", "The resistivity times λ is 22.9 × 10⁻¹⁶ Ω m² in the ab plane and 22.4 along c, with a harmonic mean of 22.7."]}, "run_times": {"this_property": ["r²SCAN single point with band energies, 9 runs (19 atoms, 175 k-points): from 18 s (bands at 44 k-points) to 5.0 min (bands at 1,794 k-points) on 16 vCPUs (AMD EPYC), summing to 13 min.", "BoltzTraP2, band interpolation and Boltzmann transport, 5 runs (19 atoms): from 5 s (5 bands, 44 irreducible k-points) to 26 s (6 bands, 1,794 irreducible k-points) on 4 vCPUs (AMD EPYC), summing to 50 s.", "Together these used 3.5 vCPU-hours."]}}